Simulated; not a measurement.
{"fragment": "MoOCl4", "formula": "MoOCl4", "covered_by": "N(CH3)2*, 4 in the cell, or 3.2 a nm²", "face": "tetragonal MoSi₂(112)", "about": "Part of a network of reactions for the thermal atomic layer deposition of MoSi2 on itself. The slab was cut from the crystal at rev-vdW-DF2's lattice (a = 3.215, c = 7.867 Å), and is 8.3 Å thick, with its lowest 57% of atoms held and Si outermost. In rev-vdW-DF2 it had the lowest surface energy of 19 endings of 9 low-index faces that aren't polar, each in its smallest cell, at chemical potentials midway between those of the film's equilibria with its two neighbouring solids. In rev-vdW-DF2's tests of this slab with Cl, CO and an adatom, a finer k-mesh than the energies' moved an energy of adsorption by up to 0.02 eV (1.8%), a wider cell (where the site was the same) by 0.03 eV (2.3%), and more held layers by 0.09 eV (7.4%), where the percentages are of those energies' mean size. Its outer atoms shift off their symmetric places, in patterns that lie within 0.02 eV a cell of one another. The film is taken to be this form of the crystal, though it may grow in another, or be amorphous.", "method": "Plane-wave PAW DFT in our DFT code. rev-vdW-DF2 made the structures and vibrations, from starts that learned potentials proposed, and r²SCAN+rVV10, optB88-vdW and RPBE are single points on those structures. optB88-vdW is close kin to rev-vdW-DF2, so their agreement shows little. RPBE has no dispersion, so it binds large fragments too weakly, to the slab and to each other. A star marks what is adsorbed. Energies are electronic, with no zero-point energy unless they say so. PET-MAD ran with D3 dispersion. The slab is Mo24Si60, with its lowest 48 atoms held, in a cell of 1.24 nm² by 30 Å, with a dipole correction. Its k-mesh is 2×2 shifted for structures and 3×3 for energies, which are extrapolated from a Gaussian smearing of 0.2 eV. Each energy had a search for lower electronic states. rev-vdW-DF2's also tested for a magnet, and the other methods have spin only where it found one. In a bond or a structure the slab's atoms are marked (s) and the layer's (l), and z is from the slab's highest atom under the layer alone. Atoms count as bonded within 1.22 times the sum of their covalent radii plus 0.1 Å, and hollows of different stacking aren't told apart. Wavenumbers are with the slab held still, so by the reduced mass the stretch of a bond to one of its atoms is too low, by up to about half where that atom is much the lighter. The layer is held still too, so the stretch of a heavy atom's bond to one of its light atoms can be several times too low. The layer's copies are spectators, and whatever the equation names is added to them. Every structure has that same count, which stay whole on the slab but are arranged anew, and its energy is taken against the layer alone, as its own search arranged it, which needn't be the lowest way. What is added can squeeze the spectators into the rest of a small cell, which can cost more than on a wide face at this coverage. Only a metal atom that is added, bare or in a complex, may bond to spectators, and not if one of its ligands is their like. Any other bond to one counts as another species, and so as another step. Whether such a layer would form, or last at a process's temperature, isn't tested here.", "the_layer_alone_in_rev-vdW-DF2": {"copies_by_their_bonds": {"N to 1 Si": 4}}, "known_errors": ["Against 9 binding energies of H, O and small molecules on Ru, Rh and Ir, derived from measurements, the mean absolute error was 0.33 eV (29% of the mean size) in rev-vdW-DF2, 0.49 (43%) in r²SCAN+rVV10, 0.33 (29%) in optB88-vdW and 0.29 (25%) in RPBE. In rev-vdW-DF2, all of them were too strong. RPBE's error is mostly that of NH₃ and two alkanes, which it binds too weakly or not at all. In rev-vdW-DF2, 7 differences between them of over 0.2 eV (0.61 on average) were 25% off, and 100% had the right sign. So rev-vdW-DF2 missed our pass mark (0.2 eV and 25%, with differences under 50% off and 85% right in sign). Trends between faces are barely tested. No measured case had a halogen, a precursor or a large ligand, or was on Mo or a compound.", "In all 26 whole reactions that were checked against tabulated enthalpies (of metal halides, carbonyls and RuO₄), all four methods put the way from the gaseous precursor to the film too far uphill, by a mean 1.6 to 1.9 eV a molecule (47% to 57% of the mean size). Their spread doesn't show this error, and how it's shared among the steps is unknown.", "That check is of clean faces. Among spectators only two values were checked, water's binding among O on Ru and CO's barrier to burning among O on Rh (with 0.44 of a layer, against the measured 0.5), and the mean absolute error was 0.18 eV (20% of the mean size) in rev-vdW-DF2, 0.33 (37%) in r²SCAN+rVV10, 0.18 (21%) in optB88-vdW and 0.27 (30%) in RPBE. These are too few for a pass.", "A lower arrangement may exist. A fragment that is no step's reactant has seldom had such a start.", "Of 161 random states and tops on covered faces, a search twice as long from another seed found one lower by over 0.1 eV for 29 (18%), by 1.12 eV at most, and only a higher one for 25. It found one for 1 of the 2 that had none.", "In 14 random cases with no spin in the narrower cells, VASP's r²SCAN+rVV10 gave the saddles' heights over their two ends within 0.008 eV of this program's on average (1.0% of their mean size), and 0.04 eV at worst."], "search": "The learned potential PET-MAD relaxed 56 starts, and then 32 changes to the lowest. The starts brought the free molecule down onto the layer or into a hole in it, or took its poses from the clean face, so a lower form may lie behind a barrier. Some were set aside, as it broke up (5 starts). Another learned potential relaxed the lowest again. DFT relaxed 6 of the proposed structures.", "reaction": "MoOCl4(g) → MoOCl4*", "its_energy_eV": {"covered": {"rev-vdW-DF2": -2.59, "r²SCAN+rVV10": -3.17, "optB88-vdW": -2.78, "RPBE": -0.28, "range": "2.89 eV, 131% of their mean size (0.58 eV without RPBE)", "signs": "agree"}, "clean": {"rev-vdW-DF2": -2.91, "r²SCAN+rVV10": -3.27, "optB88-vdW": -2.97, "RPBE": -1.55}}, "rise_from_the_clean_face_eV": {"rev-vdW-DF2": 0.32, "r²SCAN+rVV10": 0.1, "optB88-vdW": 0.19, "RPBE": 1.27, "range": "1.17 eV, 249% of their mean size (0.22 eV without RPBE)", "signs": "agree"}, "entrance": "PET-MAD pressed the molecule through the layer onto the slab and lifted it off in several ways, and DFT relaxed only the highest point of the lowest one or two, with the height of its centre held and springs that keep its bonds from stretching far, which can raise it. A point whose layer then moved by over 0.8 Å is passed over, so the easiest way in may be lower. It lay 4.5 Å from the slab, and at -0.96 eV against the free molecule in rev-vdW-DF2. So no clear barrier over the gas was seen, but the potential may hide one further in. The layer moved by up to 0.4 Å in that relaxation, so a point further in may lie higher.", "in_rev-vdW-DF2": {"bonded": "Mo to 1 Mo and 1 Si; Cl to 1 Si (×2); O to 1 Si", "bonded_on_the_clean_face": "Mo to 1 Mo and 1 Si; Cl to 1 Si (×3)", "bonds_to_the_slab_Å": {"Mo1–Si(s)": [2.77], "Mo1–Mo(s)": [3.22], "Cl4–Si(s)": [2.23], "Cl5–Si(s)": [2.71], "O6–Si(s)": [1.7]}, "own_bonds_Å": {"Mo1–Cl2": 2.36, "Mo1–Cl3": 2.35, "Mo1–Cl4": 2.63, "Mo1–Cl5": 2.35, "Mo1–O6": 1.89}, "bader_charge_e": -1.85, "bader_charges_e": {"Mo1": 1.69, "Cl2": -0.53, "Cl3": -0.53, "Cl4": -0.69, "Cl5": -0.53, "O6": -1.27}, "work_function_eV": {"the_layer_alone": 3.81, "with_it": 4.87}, "moment_of_the_cell_μB": 1.81, "to_the_nearest_spectators_Å": ["Cl4–H(l) 2.59", "Cl3–H(l) 2.70", "Cl5–H(l) 2.79"], "structure_Å": "Mo1 0.00 0.00 1.90; Cl2 -0.10 -0.11 4.26; Cl3 -1.39 1.90 1.92; Cl4 1.80 1.91 2.11; Cl5 1.95 -1.31 1.93; O6 -1.29 -1.35 1.60; Mo(s) 0.27 0.24 -1.30; Si(s) -1.31 -1.39 -0.10; Si(s) 1.84 1.95 -0.11; Si(s) 2.64 -0.63 -0.60; H(l) 3.84 3.48 1.86; H(l) -3.32 0.27 2.88; H(l) 4.14 0.05 3.01"}, "doubts": ["Some of these results are doubtful; see the notes after them."], "notes_on_the_results": {"doubts": ["MoOCl4* on the clean face moves distant atoms of the slab by up to 0.46 Å, so its energy may include a change of the face itself.", "On PET-MAD 17 of 64 starts of MoOCl4* on the clean face broke up, so it may split as it lands. Its state is only the lowest that stayed whole."]}, "run_times": ["a search for a fragment's layers with the learned potential PET-MAD (165 atoms): 3,953 s on 16 vCPUs (AMD EPYC).", "anneals by molecular dynamics, and relaxations with a learned potential, and not DFT (120 atoms): 122 s on one shared H100.", "relaxations with a learned potential, and not DFT, 2 runs (120 to 126 atoms): 2 to 3 s each on one shared H100.", "rev-vdW-DF2 relaxation of a slab in our DFT code, 11 runs (120 to 126 atoms): 144 to 1,117 s each on 16 vCPUs (AMD EPYC, Intel Xeon).", "rev-vdW-DF2 single point on a slab in our DFT code, with a search for lower electronic states, 4 runs (120 to 126 atoms): 85 to 1,082 s each on 16 vCPUs (AMD EPYC, Intel Xeon).", "a search for a fragment's poses with the learned potential PET-MAD (90 atoms): 503 s on 16 vCPUs (AMD EPYC).", "a search for a fragment's poses among spectators with the learned potential PET-MAD (126 atoms): 1,087 s on 16 vCPUs (AMD EPYC).", "r²SCAN+rVV10 single point on a slab in our DFT code, with a search for lower electronic states (120 atoms): 159 s on 16 vCPUs (AMD EPYC).", "optB88-vdW single point on a slab in our DFT code, with a search for lower electronic states (120 atoms): 51 s on 16 vCPUs (Intel Xeon).", "RPBE single point on a slab in our DFT code, with a search for lower electronic states (120 atoms): 140 s on 16 vCPUs (Intel Xeon).", "rev-vdW-DF2 single point on a slab in our DFT code, with a search for lower electronic states, 2 runs (126 atoms): 188 to 347 s each on 32 vCPUs (AMD EPYC, Intel Xeon).", "rev-vdW-DF2 force constants of an adsorbate by finite differences in our DFT code (126 atoms): 1,037 s on 16 vCPUs (AMD EPYC).", "r²SCAN+rVV10 single point on a slab in our DFT code, with a search for lower electronic states, 2 runs (126 atoms): 387 to 519 s each on 32 vCPUs (AMD EPYC, Intel Xeon).", "optB88-vdW single point on a slab in our DFT code, with a search for lower electronic states, 2 runs (126 atoms): 132 to 498 s each on 32 vCPUs (AMD EPYC, Intel Xeon).", "RPBE single point on a slab in our DFT code, with a search for lower electronic states, 2 runs (126 atoms): 94 to 209 s each on 32 vCPUs (AMD EPYC, Intel Xeon).", "rev-vdW-DF2 relaxation with a molecule's height held in our DFT code, with the learned potential PET-MAD choosing the steps, 2 runs (126 atoms): 298 to 1,370 s each on 16 vCPUs (AMD EPYC, Intel Xeon)."]}